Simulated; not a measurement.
{"material": "amorphous SiO₂/largely crystalline HfO₂ with an oxide layer of 75% In and 25% Ho", "family": "dipole layers between amorphous silica and largely crystalline hafnia", "design": {"dopant": "Ho", "codopant": "In", "share": 75}, "added_cations_1e14_per_cm2": {"Ho": 1.81, "In": 5.44}, "method": "Learned potentials made this structure. NEP89 quenched the two films, and PET-MAD relaxed them, and then, with every mass set to 25 u, melted the middle of the stack at 5000 K, held it at 3200 K for 4.5 ps, cooled it to 1400 K in 9 ps and then to 100 K, and relaxed it. r²SCAN in our DFT code at 500 eV (PAW, Γ point, dipole correction) then relaxed it for up to 12 steps, towards 0.12 eV/Å. Atoms tagged 0 stayed where the potentials put them, and those tagged 2 moved as one body. The undoped stacks' and crystalline oxides' values were calculated beforehand in our DFT code, with the same PAW files. A threshold shift is the vacuum step of a blank, which is the same stack with a layer of HfO₂, less this stack's. The learned potential is poor for open 4f shells, so it melted Y in place of Ho, and only the DFT relaxation tells the two apart. There Ho is trivalent, with its 4f electrons held in the core, so their levels are left out of the gap.", "check_against_measurements": "This method missed its check: for six elements, differences between mean shifts were 0.32 V off, where 0.25 was allowed and predicting no change gives 0.44. That supports a large change's direction, and not its size. The other quantities are unchecked. No measured shift was compared for Ho. No measured shift was compared for In.", "limits": "There is no silicon channel, gate metal or fixed charge, and the layer was put at the interface by hand. The potentials have no explicit long-range electrostatics. PET-MAD's energies favour large dipoles more than r²SCAN's do, so it probably exaggerates differences between layers. The slab's free faces can set its gap. The melt's height is fixed by an assumed volume for each oxide, which the added thickness mostly repeats.", "note": "This is one small glass. Its step scatters from glass to glass by 0.6 to 1.2 V, depending on the layer, so only the mean of many is a prediction. A state's shares are as our DFT code divides it among the atoms, and another division would give other shares.", "caution": "Some of these results are doubtful; see the notes after them.", "zero_of_the_shifts": "The blank only adds HfO₂ to HfO₂, which should shift nothing, yet its vacuum step lies 0.26 ± 0.05 V from that of the stack with no layer, for an unknown cause. So the zero of these shifts is unsure by about that much, and those from the blank were mostly more negative than the measured ones. This layer's mean shift is negative from the blank and positive from the stack with no layer, so the calculation doesn't show which way it moves a threshold.", "threshold_shift_of_all_cells_V": {"mean": -0.193, "standard_error": 0.067, "cells": 126, "mean_from_the_stack_with_no_layer": 0.059}, "r2SCAN": {"vacuum_step_hafnia_less_silica_eV": -1.155, "slab_gap_eV": 3.152, "highest_filled_state_shares": {"Si": 0.0, "O": 0.96, "Hf": 0.04, "In": 0.0, "Ho": 0.0}, "lowest_empty_state_shares": {"Si": 0.03, "O": 0.55, "Hf": 0.06, "In": 0.35, "Ho": 0.01}, "threshold_shift_V": -1.247, "largest_force_left_eV_per_angstrom": 0.069, "dopants": {"Ho": {"effective_coordination_number": 5.75, "oxygen_bond_angstrom": 2.265, "share_of_its_oxygens_on_Si": 0.69, "share_of_its_oxygens_on_Hf": 0.38}, "In": {"effective_coordination_number": 4.58, "oxygen_bond_angstrom": 2.117, "share_of_its_oxygens_on_Si": 0.32, "share_of_its_oxygens_on_Hf": 0.64}}, "Si_O_Si_bridges": 42, "oxygens_on_one_Si": 12, "O_O_bonds": 0}, "structure_from_the_learned_potentials": {"cell_angstrom": [10.5, 10.5, 29.0], "elements": "Si O O O O O Si Si Si O O Si O O O O Si O Si O O Si Si O O O Si O O Si O O Si Si O Si O Si O O Si Si Si O O O O O Si O O O O O O O O O Si O O O Si O Si O Si O O O Si O Hf Hf Hf O O O O O O O O O O O O Hf Hf Hf O O Hf Hf Hf O Hf Hf O Hf Hf O O O O O Hf O O O Hf Hf O Hf O O O Hf O Hf O O O O O O O O Hf O O O O O O Hf Hf Hf O Hf O O O O O O In O Ho O O O In O O O O In In Ho O In In O", "tags": "11100010111010010101100000010100011110001100100101010010101101101001010122221122211221111112112221212121112211112111221221111222221221212221112211111111111111111111", "positions_angstrom": [[9.64, 5.292, 11.397], [9.039, 5.19, 9.912], [4.066, 10.233, 9.656], [1.648, 9.165, 5.686], [3.771, 7.743, 5.308], [7.476, 1.032, 5.949], [4.338, 2.101, 13.051], [8.667, 5.42, 8.362], [4.9, 7.697, 15.011], [5.988, 2.081, 13.145], [6.559, 3.59, 10.824], [5.131, 8.196, 6.095], [0.549, 0.578, 12.848], [7.151, 5.95, 8.243], [3.136, 3.356, 7.252], [5.71, 6.603, 11.35], [9.757, 3.975, 6.34], [9.244, 3.938, 12.289], [4.71, 3.02, 7.224], [4.199, 2.348, 11.404], [2.031, 4.246, 9.501], [0.182, 9.459, 6.302], [2.316, 7.725, 6.005], [6.136, 0.165, 7.972], [9.752, 8.157, 5.965], [8.655, 4.036, 7.529], [6.038, 0.501, 6.412], [2.068, 9.492, 11.345], [9.465, 2.635, 5.535], [2.0, 4.552, 11.131], [4.958, 1.707, 6.286], [1.26, 6.576, 5.585], [10.224, 6.617, 6.15], [3.499, 9.16, 10.734], [5.511, 4.878, 13.289], [5.502, 2.503, 10.357], [5.563, 6.509, 15.915], [5.891, 5.716, 7.254], [1.317, 1.88, 8.553], [0.708, 3.971, 7.057], [5.694, 10.283, 9.43], [4.652, 5.93, 12.442], [0.189, 0.71, 8.712], [9.818, 6.382, 7.722], [10.028, 8.838, 11.931], [0.458, 9.828, 7.878], [9.933, 0.17, 5.586], [6.196, 0.954, 10.456], [9.016, 1.282, 6.303], [1.664, 3.251, 11.993], [6.062, 6.858, 6.08], [0.01, 0.321, 10.259], [9.345, 1.273, 7.923], [4.539, 5.926, 8.145], [3.512, 7.717, 9.964], [2.402, 7.455, 7.615], [8.868, 6.486, 12.176], [9.585, 5.311, 5.412], [0.548, 10.08, 11.621], [3.354, 5.34, 11.662], [4.741, 8.423, 7.666], [4.806, 9.036, 11.803], [8.902, 8.004, 12.732], [5.104, 2.772, 8.768], [6.11, 8.142, 11.253], [5.697, 9.625, 5.589], [1.774, 3.389, 8.122], [0.725, 5.575, 11.355], [5.662, 4.224, 6.654], [2.777, 4.769, 16.134], [3.788, 7.325, 8.422], [6.404, 8.848, 9.831], [4.37, 4.574, 23.252], [7.87, 9.826, 23.27], [6.12, 1.909, 22.155], [7.87, 0.794, 21.878], [2.576, 7.473, 20.053], [7.943, 7.723, 17.726], [6.122, 8.532, 23.639], [4.371, 3.321, 21.667], [7.874, 8.576, 21.685], [9.426, 9.929, 19.679], [4.17, 0.54, 13.66], [6.118, 5.721, 23.684], [6.117, 0.475, 23.691], [4.16, 10.078, 17.792], [8.997, 8.028, 14.32], [6.106, 6.142, 18.164], [4.299, 8.699, 19.483], [8.054, 1.914, 15.674], [6.177, 7.407, 19.943], [4.37, 0.793, 21.87], [9.659, 6.095, 18.384], [0.894, 3.599, 19.567], [4.369, 9.828, 23.267], [0.87, 0.795, 21.871], [0.87, 4.575, 23.257], [7.863, 3.615, 19.536], [4.372, 8.573, 21.683], [4.104, 0.078, 15.722], [7.868, 4.573, 23.255], [6.226, 2.248, 19.985], [2.62, 0.478, 23.688], [8.124, 0.609, 14.226], [6.252, 9.865, 19.324], [8.646, 0.057, 16.871], [2.622, 7.164, 22.164], [9.616, 3.282, 23.63], [9.626, 2.182, 19.99], [0.876, 2.222, 18.021], [4.462, 3.634, 19.523], [0.951, 8.71, 19.552], [9.623, 8.534, 23.64], [7.834, 8.696, 19.596], [9.588, 7.395, 19.991], [2.483, 2.178, 20.062], [7.87, 6.049, 21.872], [9.619, 1.912, 22.159], [4.285, 7.191, 18.155], [9.621, 7.165, 22.165], [2.622, 5.722, 23.685], [2.681, 9.928, 19.85], [7.244, 3.553, 14.97], [7.929, 5.1, 17.983], [2.683, 4.652, 19.407], [2.621, 3.282, 23.623], [0.865, 3.322, 21.673], [9.621, 0.477, 23.692], [2.62, 1.911, 22.153], [7.869, 3.322, 21.67], [6.17, 4.801, 19.824], [9.62, 5.722, 23.685], [0.872, 6.046, 21.871], [9.639, 4.73, 19.885], [0.87, 8.572, 21.683], [9.752, 0.879, 18.373], [0.87, 9.829, 23.266], [6.121, 7.164, 22.163], [6.119, 3.28, 23.624], [2.6, 0.89, 18.423], [8.015, 2.256, 17.882], [4.337, 7.053, 13.597], [4.371, 6.047, 21.866], [2.62, 8.534, 23.637], [0.815, 7.364, 18.011], [6.09, 8.896, 14.867], [0.167, 2.522, 13.131], [5.033, 4.546, 17.674], [4.93, 4.296, 15.445], [3.639, 3.04, 14.135], [0.892, 10.191, 18.112], [10.19, 2.626, 15.175], [8.021, 8.895, 15.856], [4.242, 2.157, 18.215], [2.598, 1.221, 16.259], [3.68, 8.63, 15.527], [5.976, 1.056, 16.08], [6.039, 1.068, 18.198], [2.496, 6.046, 17.81], [6.376, 10.482, 13.208], [0.548, 4.764, 17.772], [7.176, 3.759, 12.799], [1.497, 3.162, 16.158], [7.37, 8.58, 12.231]]}, "structure_after_r2SCAN": {"cell_angstrom": [10.5, 10.5, 29.0], "elements": "Si O O O O O Si Si Si O O Si O O O O Si O Si O O Si Si O O O Si O O Si O O Si Si O Si O Si O O Si Si Si O O O O O Si O O O O O O O O O Si O O O Si O Si O Si O O O Si O Hf Hf Hf O O O O O O O O O O O O Hf Hf Hf O O Hf Hf Hf O Hf Hf O Hf Hf O O O O O Hf O O O Hf Hf O Hf O O O Hf O Hf O O O O O O O O Hf O O O O O O Hf Hf Hf O Hf O O O O O O In O Ho O O O In O O O O In In Ho O In In O", "tags": "11100010111010010101100000010100011110001100100101010010101101101001010122221122211221111112112221212121112211112111221221111222221221212221112211111111111111111111", "positions_angstrom": [[9.63, 5.292, 11.382], [9.052, 5.198, 9.896], [4.035, 10.259, 9.613], [1.648, 9.165, 5.686], [3.771, 7.743, 5.308], [7.476, 1.032, 5.949], [4.262, 2.229, 12.908], [8.667, 5.42, 8.362], [4.824, 7.843, 14.755], [5.908, 2.231, 13.027], [6.611, 3.624, 10.728], [5.131, 8.196, 6.095], [0.506, 0.492, 12.837], [7.151, 5.95, 8.243], [3.136, 3.356, 7.252], [5.678, 6.639, 11.208], [9.757, 3.975, 6.34], [9.224, 3.919, 12.207], [4.71, 3.02, 7.224], [4.153, 2.498, 11.274], [1.98, 4.279, 9.466], [0.182, 9.459, 6.302], [2.316, 7.725, 6.005], [6.136, 0.165, 7.972], [9.752, 8.157, 5.965], [8.655, 4.036, 7.529], [6.038, 0.501, 6.412], [2.061, 9.492, 11.31], [9.465, 2.635, 5.535], [1.952, 4.548, 11.089], [4.958, 1.707, 6.286], [1.26, 6.576, 5.585], [10.224, 6.617, 6.15], [3.488, 9.183, 10.7], [5.452, 4.979, 13.146], [5.513, 2.558, 10.326], [5.517, 6.668, 15.64], [5.891, 5.716, 7.254], [1.317, 1.88, 8.553], [0.708, 3.971, 7.057], [5.663, 10.31, 9.418], [4.587, 5.998, 12.284], [0.189, 0.71, 8.712], [9.818, 6.382, 7.722], [10.035, 8.757, 11.793], [0.458, 9.828, 7.878], [9.933, 0.17, 5.586], [6.148, 0.968, 10.486], [9.016, 1.282, 6.303], [1.605, 3.231, 11.923], [6.062, 6.858, 6.08], [-0.007, 0.337, 10.258], [9.345, 1.273, 7.923], [4.539, 5.926, 8.145], [3.496, 7.734, 9.953], [2.402, 7.455, 7.615], [8.814, 6.456, 12.162], [9.585, 5.311, 5.412], [0.531, 10.03, 11.581], [3.309, 5.351, 11.545], [4.741, 8.423, 7.666], [4.824, 9.084, 11.727], [8.875, 8.009, 12.628], [5.104, 2.772, 8.768], [6.108, 8.168, 11.174], [5.697, 9.625, 5.589], [1.774, 3.389, 8.122], [0.707, 5.592, 11.366], [5.662, 4.224, 6.654], [2.726, 4.982, 15.834], [3.788, 7.325, 8.422], [6.399, 8.885, 9.765], [4.298, 4.834, 22.904], [7.798, 10.087, 22.922], [6.048, 2.17, 21.808], [7.798, 1.055, 21.53], [2.499, 7.713, 19.694], [7.824, 7.934, 17.428], [6.05, 8.792, 23.292], [4.299, 3.581, 21.32], [7.802, 8.836, 21.337], [9.347, 10.19, 19.359], [4.102, 0.644, 13.389], [6.046, 5.982, 23.337], [6.045, 0.736, 23.344], [4.089, 10.286, 17.498], [8.968, 8.122, 14.205], [6.051, 6.383, 17.875], [4.224, 8.932, 19.159], [8.018, 2.073, 15.402], [6.11, 7.658, 19.619], [4.298, 1.054, 21.522], [9.581, 6.321, 18.039], [0.826, 3.858, 19.224], [4.298, 10.088, 22.919], [0.798, 1.055, 21.523], [0.798, 4.836, 22.91], [7.787, 3.866, 19.204], [4.3, 8.834, 21.336], [4.018, 0.219, 15.45], [7.797, 4.834, 22.908], [6.141, 2.496, 19.637], [2.548, 0.738, 23.34], [8.102, 0.805, 13.895], [6.179, 10.114, 19.016], [8.555, 0.249, 16.591], [2.55, 7.424, 21.817], [9.545, 3.542, 23.283], [9.563, 2.441, 19.646], [0.83, 2.458, 17.701], [4.374, 3.864, 19.181], [0.869, 8.942, 19.208], [9.551, 8.794, 23.293], [7.764, 8.954, 19.273], [9.517, 7.649, 19.637], [2.439, 2.444, 19.715], [7.799, 6.31, 21.524], [9.547, 2.173, 21.812], [4.228, 7.426, 17.83], [9.55, 7.425, 21.818], [2.55, 5.983, 23.337], [2.605, 10.168, 19.534], [7.177, 3.741, 14.826], [7.853, 5.317, 17.656], [2.605, 4.907, 19.045], [2.549, 3.543, 23.275], [0.794, 3.582, 21.326], [9.549, 0.738, 23.344], [2.548, 2.171, 21.806], [7.798, 3.582, 21.322], [6.098, 5.045, 19.522], [9.548, 5.983, 23.338], [0.8, 6.307, 21.524], [9.574, 4.988, 19.55], [0.798, 8.833, 21.336], [9.688, 1.12, 18.055], [0.798, 10.089, 22.918], [6.049, 7.425, 21.816], [6.047, 3.54, 23.277], [2.526, 1.117, 18.112], [7.947, 2.474, 17.562], [4.227, 7.153, 13.377], [4.3, 6.307, 21.519], [2.548, 8.795, 23.29], [0.733, 7.605, 17.66], [6.001, 9.046, 14.572], [0.063, 2.428, 12.97], [4.97, 4.776, 17.399], [4.863, 4.435, 15.255], [3.561, 3.146, 14.004], [0.817, 10.429, 17.8], [10.102, 2.719, 14.993], [7.908, 9.087, 15.602], [4.171, 2.392, 17.834], [2.508, 1.371, 15.954], [3.601, 8.762, 15.276], [5.916, 1.168, 15.757], [5.971, 1.3, 17.871], [2.426, 6.316, 17.456], [6.328, 10.646, 12.949], [0.463, 4.99, 17.422], [7.148, 3.894, 12.699], [1.458, 3.366, 15.849], [7.372, 8.606, 12.123]]}, "notes_on_the_results": {"known_limit": "Where our DFT code holds a lanthanide's 4f shell in the core, it uses pslibrary's PAW files with an added f projector. That projector was set by agreement with VASP, so a repeat in VASP isn't wholly independent. "}, "run_times": ["melt and quench of 2 cells with the learned potential PET-MAD, 64 runs (164 atoms): 1,989 to 6,169 s each on 4 vCPUs (AMD EPYC, Intel Xeon).", "r²SCAN relaxation in our DFT code, 128 runs (164 atoms): 141 to 1,187 s each on 16 vCPUs (AMD EPYC, Intel Xeon).", "HSE06 single point in our DFT code, 4 runs (164 atoms): 423 to 1,317 s each on 16 vCPUs (AMD EPYC, Intel Xeon)."]}